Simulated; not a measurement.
{"formula": "SnP3O9", "space_group": "P312", "property": "electronic permittivity and Born charges", "method": {"name": "HSE06 perturbation theory, with the ions held, on the structure from r²SCAN", "program": "dft", "known_error": "In our tests of HSE06 on 19 crystals without moments, the electronic permittivity was typically 2% from the measured one, and at worst 35% too low."}, "notes": ["The indices and the reflectance, at normal incidence, hold well below the gap and above the vibrations, and the polarisability is by Clausius and Mossotti's relation. A single permittivity is a mean over directions, and the single index and the reflectance follow from the mean electronic permittivity. The principal indices are listed lowest first, and the birefringence is their spread.", "Tensors have x along a and y in the plane of a and b, and a Born tensor is that of the atom at its site's listed position, with a row for each direction of the field. An element's sites are numbered in the structure's order.", "The structure's stability wasn't tested in HSE06.", "The values leave out spin–orbit coupling.", "The remaining notes are on the crystal's structure and ground state.", "The gap in r²SCAN is typically 20 to 30% too narrow, by our tests."], "caution": "The crystal's structure or ground state is in some doubt; see the notes after the results.", "structure": {"cell": {"a": 6.854, "c": 10.44}, "sites": [["Sn", "1a", 0, 0, 0], ["Sn", "1b", 0, 0, 0.5], ["P", "6l", 0.1238, 0.3957, 0.2786], ["O", "6l", 0.0542, 0.3056, 0.1485], ["O", "6l", 0.102, 0.4881, 0.6963], ["O", "6l", 0.2443, 0.0014, 0.39]], "relaxed_in": "r²SCAN", "starting_structure": "a calculated one from the Materials Project"}, "values": {"electronic_permittivity": 2.35, "refractive_index": 1.53, "principal_refractive_indices": [1.516, 1.516, 1.569], "birefringence": 0.053, "reflectance_below_the_gap": 0.044, "electronic_polarisability_Å3_per_formula_unit": 15.8, "electronic_permittivity_tensor": [[2.3, 0, 0], [0, 2.3, 0], [0, 0, 2.46]], "born_charges_e": [{"site": "Sn1", "mean": 3.42, "tensor": [[2.83, 0, 0], [0, 2.83, 0], [0, 0, 4.6]]}, {"site": "Sn2", "mean": 4.44, "tensor": [[4.09, 0, 0], [0, 4.09, 0], [0, 0, 5.15]]}, {"site": "P", "mean": 3.65, "tensor": [[3.02, -0.11, 0.06], [0.61, 4.45, 0.25], [-0.12, -0.28, 3.48]]}, {"site": "O1", "mean": -1.52, "tensor": [[-0.78, 0.12, 0.07], [0.05, -1.73, -0.97], [0.13, -0.78, -2.06]]}, {"site": "O2", "mean": -1.73, "tensor": [[-2.05, 0.97, 0.05], [1.33, -2.23, -0.07], [0.01, -0.12, -0.93]]}, {"site": "O3", "mean": -1.7, "tensor": [[-1.73, 0.56, 0.85], [0.5, -1.25, -0.5], [0.8, -0.47, -2.11]]}]}, "ground_state": {"method": "r²SCAN", "program": "dft", "energy_above_hull_meV_per_atom": 34, "magnetic_order": "none"}, "notes_on_the_results": {"notes": ["The remaining notes are on the crystal's structure and ground state.", "Learned potentials relaxed some other structures of this formula and put them higher, and DFT didn't calculate them, so one may still be lower."]}, "run_times": {"this_property": ["HSE06 single point (26 atoms, 12 k-points): 45 s on 16 vCPUs (Intel Xeon).", "HSE06 DFPT permittivity and Born charges with their ground state (26 atoms, 12 k-points, further k-points of its own for the field's response): 50 s on 32 vCPUs (Intel Xeon).", "Together these used 39 vCPU-minutes."]}}